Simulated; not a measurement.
{"formula": "SrVSeO6", "space_group": "P-31c", "property": "phonon spectrum", "method": {"name": "harmonic phonons by finite displacements in r²SCAN", "program": "The DFT code for the forces and phonopy 4.13 for the interpolation, with our own scripts for the force constants and sums", "known_error": "In our tests of r²SCAN on magnetic insulators, mostly with a U, the highest optical frequency at Γ, without any longitudinal shift, was typically 1% from the measured one and at worst 35% (17 crystals), and the entropy, which lacks the spins' part, up to 22% too low (4)."}, "notes": ["The force constants are from frozen waves at 6 distinct wavevectors, on a superlattice that is at least 9 Å across.", "Its magnetic state has less symmetry than its space group, as has any distortion that comes with it, which can split modes, and where it makes two kinds of one named point, the softer is listed.", "The LO–TO splitting is from Born charges and ε∞ found by perturbation theory with PBEsol+U, on the crystal as relaxed in PBEsol+U, with a U of 2.4 eV on V, so the longitudinal modes and the highest frequency are less sure than the rest.", "On a superlattice under 10 Å across the displacements may be off by 5% or more, since it has few of the long waves on which they rest.", "The sums over the modes are given whether or not the crystal survives to each temperature, and leave out anharmonicity, thermal expansion and the spins' part.", "An instability between the calculated wavevectors could be missed, as could a weak one to a uniform strain.", "The Debye temperature is that of a Debye spectrum with the same mean frequency, and can lie far from the usual one, which rests on the sound waves.", "The dispersion's lines are in the reciprocal axes of the conventional cell, and run from Γ up to the wave that doubles the primitive cell. A point with * is interpolated, which is least sure for the lowest branches, and can make a real mode imaginary. At ζ = 0 the longitudinal modes have their shift for that direction. On a superlattice under 10 Å across, a low mode with * can be off by half or more, as one was in our test of HfVGe. The moments make some equivalent directions unlike. Each line is only one of those, and its indices don't say which.", "The remaining notes are on the crystal's structure and ground state.", "r²SCAN can choose the wrong magnetic order, or give one to a crystal that really has none."], "caution": "The crystal's structure or ground state is in some doubt; see the notes after the results.", "values": {"has_imaginary_modes": false, "highest_frequency_cm-1": 754, "optical_frequencies_at_gamma_cm-1": [73, 73, 103, 104, 115, 124, 124, 143, 186, 188, 190, 210, 218, 222, 230, 271, 272, 290, 301, 347, 348, 356, 358, 366, 372, 375, 379, 429, 433, 436, 440, 517, 521, 522, 525, 538, 543, 549, 554, 567, 573, 615, 617, 671, 688, 690, 696, 697, 716, 716, 754], "frequencies_at_zone_boundary_cm-1": {"A": [45, 45, 46, 46, 77, 77, 116, 116, 117, 117, 185, 185, 190, 190, 216, 216, 224, 224, 280, 280, 296, 296, 348, 348, 357, 357, 369, 369, 377, 377, 433, 433, 437, 437, 519, 519, 523, 523, 544, 544, 548, 548, 575, 575, 616, 616, 692, 692, 694, 694, 716, 716, 754, 754], "M": [52, 64, 80, 86, 106, 107, 130, 134, 136, 150, 151, 170, 195, 201, 227, 228, 231, 235, 240, 245, 254, 265, 321, 322, 343, 344, 414, 416, 419, 421, 433, 434, 454, 458, 491, 492, 555, 563, 569, 571, 581, 597, 602, 607, 616, 631, 637, 638, 681, 696, 696, 702, 706, 713], "L": [64, 66, 85, 86, 93, 94, 128, 131, 142, 144, 159, 161, 191, 194, 220, 228, 236, 237, 247, 248, 257, 260, 325, 325, 343, 344, 413, 413, 417, 418, 441, 444, 458, 461, 492, 493, 558, 560, 567, 568, 587, 591, 607, 609, 619, 620, 632, 634, 689, 689, 700, 700, 708, 708]}, "dispersion_cm-1": {"(ζ, 0, 0)": {"ζ = 0": [0, 0, 0, 73, 73, 103, 104, 115, 124, 136, 143, 186, 189, 190, 210, 218, 222, 230, 271, 272, 290, 301, 348, 349, 358, 366, 372, 374, 379, 394, 430, 436, 440, 500, 521, 521, 525, 532, 542, 549, 554, 567, 573, 615, 616, 638, 671, 688, 690, 696, 697, 716, 716, 754], "ζ = 1/4*": [44, 63, 74, 93, 98, 105, 111, 124, 128, 140, 154, 176, 179, 180, 210, 218, 231, 233, 252, 255, 276, 283, 335, 339, 351, 356, 398, 400, 408, 412, 437, 440, 465, 474, 503, 509, 536, 548, 553, 560, 572, 573, 583, 612, 617, 638, 648, 681, 686, 696, 698, 707, 713, 716], "ζ = 1/2": [52, 63, 79, 82, 103, 107, 129, 131, 134, 149, 150, 166, 192, 194, 220, 227, 237, 238, 247, 247, 253, 264, 324, 325, 343, 344, 411, 411, 417, 421, 442, 443, 458, 461, 492, 493, 554, 566, 566, 566, 579, 602, 605, 611, 619, 621, 628, 636, 681, 695, 696, 702, 705, 713]}, "(ζ, ζ, 0)": {"ζ = 0": [0, 0, 0, 73, 73, 103, 104, 115, 124, 136, 143, 186, 189, 190, 210, 218, 222, 230, 271, 272, 290, 301, 348, 353, 358, 365, 372, 375, 379, 393, 432, 436, 440, 500, 518, 521, 525, 534, 540, 549, 554, 567, 573, 614, 615, 637, 671, 688, 690, 696, 697, 716, 716, 754], "ζ = 1/3*": [86, 88, 91, 95, 120, 121, 128, 129, 138, 141, 141, 143, 201, 202, 211, 211, 232, 233, 237, 237, 279, 280, 330, 331, 358, 359, 388, 389, 407, 411, 433, 441, 485, 486, 495, 496, 510, 510, 582, 582, 602, 603, 605, 615, 616, 621, 631, 634, 681, 682, 703, 703, 706, 712], "ζ = 1/2": [52, 63, 79, 82, 103, 107, 129, 131, 134, 149, 150, 166, 192, 194, 220, 227, 237, 238, 247, 247, 253, 264, 324, 325, 343, 344, 411, 411, 417, 421, 442, 443, 458, 461, 492, 493, 554, 566, 566, 566, 579, 602, 605, 611, 619, 621, 628, 636, 681, 695, 696, 702, 705, 713]}, "(0, 0, ζ)": {"ζ = 0": [0, 0, 0, 73, 73, 103, 104, 115, 124, 124, 181, 186, 190, 190, 210, 218, 222, 230, 272, 287, 290, 301, 347, 348, 356, 358, 366, 372, 375, 379, 429, 433, 436, 440, 518, 521, 522, 525, 538, 543, 549, 554, 573, 576, 615, 617, 688, 690, 696, 697, 716, 716, 748, 754], "ζ = 1/4*": [23, 24, 41, 64, 64, 104, 108, 109, 122, 122, 182, 186, 190, 190, 212, 220, 220, 228, 274, 285, 292, 299, 347, 348, 356, 358, 367, 371, 376, 379, 430, 434, 435, 439, 518, 520, 522, 524, 540, 545, 548, 552, 574, 576, 615, 617, 689, 691, 695, 696, 716, 716, 750, 754], "ζ = 1/2": [45, 45, 46, 46, 77, 77, 116, 116, 117, 117, 185, 185, 190, 190, 216, 216, 224, 224, 280, 280, 296, 296, 348, 348, 357, 357, 369, 369, 377, 377, 433, 433, 437, 437, 519, 519, 523, 523, 544, 544, 548, 548, 575, 575, 616, 616, 692, 692, 694, 694, 716, 716, 754, 754]}}, "density_of_states": {"bin_width_cm-1": 40, "percent_of_modes": [0, 4, 9, 7, 5, 9, 6, 1, 6, 4, 8, 4, 4, 4, 8, 7, 2, 11, 0]}, "mean_frequency_cm-1": 385, "mean_frequency_by_element_cm-1": {"Sr": 123, "V": 323, "Se": 299, "O": 454}, "debye_temperature_of_the_mean_frequency_K": 739, "widest_gap_cm-1": 20, "branch_groups": [{"branches": 22, "range_cm-1": [0, 301], "kinetic_energy_percent": {"O": 46, "Sr": 27, "Se": 16, "V": 12}}, {"branches": 32, "range_cm-1": [321, 754], "kinetic_energy_percent": {"O": 81, "V": 11}}], "zero_point_energy_meV_per_atom": 71.6, "vibrational_free_energy_meV_per_atom": {"50 K": 71, "100 K": 70, "200 K": 61, "298 K": 46, "600 K": -37, "1000 K": -201}, "vibrational_entropy_J_per_K_mol_atoms": {"50 K": 1.3, "100 K": 4.7, "200 K": 11.9, "298 K": 18.4, "600 K": 33.1, "1000 K": 45.1}, "isochoric_heat_capacity_J_per_K_mol_atoms": {"50 K": 2.9, "100 K": 7.2, "200 K": 14.1, "298 K": 18.3, "600 K": 22.9, "1000 K": 24.1}, "isochoric_specific_heat_at_298_K_J_per_g_K": 0.525, "mean_on_site_force_constant_N_per_m": {"Sr": 93, "V": 408, "Se": 587, "O": 227}, "rms_displacement_along_one_axis_at_298_K_Å": {"Sr": 0.091, "V": 0.077, "Se": 0.071, "O": 0.09}, "rms_displacement_along_one_axis_at_0_K_Å": {"Sr": 0.042, "V": 0.04, "Se": 0.035, "O": 0.057}, "rms_displacement_by_axis_at_298_K_Å": {"Sr": {"c": 0.075, "perpendicular to c": 0.098}, "V": {"c": 0.087, "perpendicular to c": 0.071}, "Se": {"c": 0.079, "perpendicular to c": 0.067}, "O": {"c": 0.092, "perpendicular to c": 0.089}}}, "structure": {"cell": {"a": 4.994, "c": 10.672}, "sites": [["Sr", "2b", 0, 0, 0], ["V", "2c", "1/3", "2/3", 0.25], ["Se", "2d", "2/3", "1/3", 0.25], ["O", "12i", 0.0154, 0.3994, 0.6518]], "relaxed_in": "r²SCAN", "starting_structure": "a calculated one from the Alexandria database"}, "ground_state": {"method": "r²SCAN", "program": "dft", "energy_above_hull_meV_per_atom": 147, "magnetic_order": "antiferromagnetic"}, "notes_on_the_results": {"notes": ["The optical frequencies at Γ are without the shift of the longitudinal modes, which takes none above the highest.", "The zone's boundary is listed only where a wave doubles the cell. The softest mode there has 32% of its kinetic energy on O, 27% on Se, 23% on Sr and 17% on V, and moves the atoms mostly perpendicular to c.", "The forces are those of its calculated antiferromagnetic order at 0 K.", "The remaining notes are on the crystal's structure and ground state.", "Without a U, the gap in r²SCAN of a compound with moments on an open d shell can be several times too narrow."]}, "run_times": {"this_property": ["r²SCAN single point, 134 runs (spin-polarised): from 44 s (36 atoms, 120 k-points) to 3.0 min (72 atoms, 60 k-points) on 16 vCPUs, summing to 4.1 h.", "PBEsol+U single point, 2 runs (36 atoms, 24 k-points, spin-polarised): 23 to 24 s each on 4 vCPUs (AMD EPYC).", "PBEsol+U single point (36 atoms, 90 k-points, spin-polarised): 25 s on 16 vCPUs (AMD EPYC).", "PBEsol+U search for the lowest filling of the orbitals (36 atoms, 6 k-points, spin-polarised, light settings): 24 s on 4 vCPUs (AMD EPYC).", "PBEsol+U relaxation (36 atoms, 24 k-points, spin-polarised, 6 steps): 18 s on 16 vCPUs (AMD EPYC).", "PBEsol+U single point with band energies, 3 runs (36 atoms, 90 k-points, spin-polarised): from 37 s (bands at 17 k-points) to 75 s (bands at 79 k-points) on 16 vCPUs (AMD EPYC), summing to 2.8 min.", "PBEsol+U DFPT permittivity and Born charges with their ground state (36 atoms, 60 k-points, further k-points of its own for the field's response, spin-polarised): 3.5 min on 16 vCPUs (AMD EPYC).", "phonopy, phonon spectrum and thermal properties from given force constants (18 atoms): 9 s on 4 vCPUs (AMD EPYC).", "phonopy, phonon density of states from given force constants (18 atoms): 5 s on 4 vCPUs (AMD EPYC).", "phonopy, phonon dispersion from given force constants (18 atoms): 2 s on 4 vCPUs (AMD EPYC).", "Together these used 68 vCPU-hours."]}}